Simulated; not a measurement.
{"formula": "KHgPaCl6", "space_group": "P-31c", "property": "Bader charges", "method": {"name": "r²SCAN+rVV10, with Bader's analysis of the density", "program": "our DFT code", "known_error": "In our tests on over 100 crystals, our DFT code's and VASP's mean charges of an element differed by 0.01 e in the median, and by about 0.3 e at most, in perchlorates, where our DFT code's match a calculation with all the electrons."}, "notes": ["A Bader charge is not an oxidation state: in a salt it's usually smaller, and in an alloy it also counts how the atoms share the space.", "Our own script averages the atoms' charges, and gives any maximum of the density on a bond between two like atoms of a non-metal or metalloid to those atoms.", "The values leave out spin–orbit coupling.", "The remaining notes are on the crystal's structure and ground state.", "Few compounds of Pa have been made, so a missing competing phase is likelier than usual.", "Where empty 5f levels set the gap, that in r²SCAN+rVV10 can be far narrower than a hybrid functional's, and we haven't tested it against measurement.", "With spin–orbit coupling a gap in r²SCAN+rVV10 is usually too narrow, so it needn't be nearer the real one than the gap without."], "caution": "The crystal's structure or ground state is in some doubt; see the notes after the results.", "structure": {"cell": {"a": 7.88, "c": 11.934}, "sites": [["K", "2c", "1/3", "2/3", 0.25], ["Hg", "2b", 0, 0, 0], ["Pa", "2d", "2/3", "1/3", 0.25], ["Cl", "12i", 0.0591, 0.4098, 0.6271]], "relaxed_in": "r²SCAN+rVV10", "starting_structure": "a calculated one from the Alexandria database"}, "values": {"mean_charges_e": {"K": 0.89, "Hg": 0.07, "Pa": 2.66, "Cl": -0.6}, "mean_basin_volumes_Å3": {"K": 22.8, "Hg": 42.2, "Pa": 17.7, "Cl": 34.7}}, "ground_state": {"method": "r²SCAN+rVV10", "program": "our DFT code", "energy_above_hull_meV_per_atom": 83, "magnetic_order": "none"}, "notes_on_the_results": {"notes": ["The basins leave out 9% of the cell, where the density is under 0.001 electrons per bohr³.", "The remaining notes are on the crystal's structure and ground state.", "The crystal's relaxation moved far from the starting structure.", "The crystal's strongest bonds, judged by their lengths, formed layers before its relaxation, and now form a three-dimensional network."]}, "run_times": {"this_property": ["Our DFT code, r²SCAN+rVV10 single point with Bader charges (18 atoms, 81 k-points): 18 s on 16 vCPUs (Intel Xeon)."]}}